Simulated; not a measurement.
{"formula": "RbTlGeSeS2", "space_group": "C2/m", "property": "relaxed structure and formation energy", "method": {"name": "r²SCAN+rVV10", "program": "our DFT code"}, "notes": ["A learned potential took the relaxation's first steps, and DFT finished it. No distortion of lower symmetry was looked for, except any that an order of spins or orbitals brings, so the crystal may be unstable against one.", "The values with spin–orbit coupling rest on a further run, with no atom moved. All the others leave it out. In our tests on six compounds, our DFT code and VASP differed by 0.01 eV per atom on average in the coupling's effect on the formation energy.", "The hull is built from a list of measured and predicted phases of these elements, in the same method. Most of those were relaxed by a learned potential and then loosely by DFT, which in a few left the potential's cell as it was.", "Without spin–orbit coupling, which lowers free atoms of Tl, Pb, Bi and Po, the cohesive energy is too high.", "A label such as S1 counts that element's sites, in the structure's order.", "Our list of phases has no other structure of this formula, so none was compared.", "The gap in r²SCAN+rVV10 is typically 20 to 30% too narrow, by our tests."], "values": {"formation_energy_eV_per_atom": -0.799, "energy_above_hull_meV_per_atom": 0, "cohesive_energy_eV_per_atom": 3.48, "band_gap_eV": 1.82, "gap_is_direct": false, "least_direct_gap_eV": 2.22, "density_g_per_cm3": 4.79, "volume_Å3_per_atom": 29.18, "magnetic_order": "none", "formation_energy_with_spin_orbit_eV_per_atom": -0.775, "band_gap_with_spin_orbit_eV": 1.78, "least_direct_gap_with_spin_orbit_eV": 2.13, "dimensions_of_bonding": 3, "is_polar": false, "nearest_neighbours_Å": {"Ge–S": 2.18, "Ge–Se": 2.3, "Tl–S": 2.98, "Rb–S": 3.37}, "neighbours": {"Rb": "5 S (1 at 3.37, 2 at 3.47 and 2 at 3.54 Å) and 2 Se at 3.45 and 3.47 Å [2 more S at 4.25 Å]", "Tl": "2 S at 2.98 and 3.23 Å and 3 Se (1 at 3.21 and 2 at 3.40 Å) [2 more S at 3.63 Å]", "Ge": "3 S (1 at 2.18 and 2 at 2.28 Å) and 1 Se at 2.30 Å [GeS₃Se tetrahedron, angles 94 to 115°]", "Se": "1 Ge at 2.30 Å, 3 Tl (1 at 3.21 and 2 at 3.40 Å) and 2 Rb at 3.45 and 3.47 Å", "S1": "2 Ge at 2.28 Å (86° apart) and 2 Rb at 3.54 Å", "S2": "1 Ge at 2.18 Å, 2 Tl at 2.98 and 3.23 Å and 3 Rb (1 at 3.37 and 2 at 3.47 Å)"}, "shortest_distances_of_other_pairs_Å": {"Ge–Ge": 3.11, "Tl–Ge": 3.65}, "lowest_mixture_of_other_formulas": [{"formula": "Rb2Ge2S5", "space_group": "C2/c", "share_of_atoms": 0.375, "formation_energy_eV_per_atom": -0.922, "structure_is_from": "the Materials Project"}, {"formula": "Tl4GeSe4", "space_group": "C2/c", "share_of_atoms": 0.375, "formation_energy_eV_per_atom": -0.457, "structure_is_from": "the Materials Project"}, {"formula": "Rb2GeS3", "space_group": "C2/m", "share_of_atoms": 0.25, "formation_energy_eV_per_atom": -1.125, "structure_is_from": "the Materials Project"}], "energy_above_that_mixture_meV_per_atom": 0}, "structure": {"cell": {"a": 13.052, "b": 6.784, "c": 9.639, "beta": 124.85}, "sites": [["Rb", "4i", 0.216, 0, 0.8412], ["Tl", "4i", 0.4038, 0, 0.6113], ["Ge", "4i", 0.116, 0, 0.1867], ["Se", "4i", 0.106, 0, 0.4176], ["S", "4g", 0, 0.2468, 0], ["S", "4i", 0.3036, 0, 0.245]], "relaxed_in": "r²SCAN+rVV10", "before_relaxation": {"source": "a calculated one from the Open Quantum Materials Database", "space_group": "C2/m", "cell": {"a": 13.68, "b": 6.901, "c": 9.989, "beta": 126.07}, "sites": [["Rb", "4i", 0.2055, 0, 0.829], ["Tl", "4i", 0.4008, 0, 0.5989], ["Ge", "4i", 0.1165, 0, 0.1807], ["Se", "4i", 0.1151, 0, 0.4133], ["S", "4g", 0, 0.2463, 0], ["S", "4i", 0.2967, 0, 0.2346]]}}, "notes_on_the_results": {"notes": ["Through its 3 Se and 2 S, Tl shares edges with 3 Tl and 1 Ge, and corners with 2 Tl (Tl–Se–Tl 172°) and 3 Ge. Through its 1 Se and 3 S, Ge shares edges with 1 Tl and 1 Ge, and corners with 3 Tl. That count leaves out Rb.", "The formation energy is relative to bcc Rb, hcp Tl, diamond Ge, trigonal Se and orthorhombic S₈.", "No moments survive from a start with parallel spins.", "The band gap is indirect, from a point near k = (0.5, 0.47, −0.17) to a point near k = (0.08, 0, −0.35). The least direct gap lies at the zone-boundary point k = (0.5, 0.5, 0). Here k is in the reciprocal axes of the conventional cell."], "on_the_method": {"known_error": "On compounds with a large volume per atom in our tests, it missed measured formation enthalpies by 0.06 eV per atom and volumes by 1.7% on average. Its competing phases and elements may have used any of our builds. Put on one zero, their energies agreed within 0.13 meV per atom in nine of ten, but about one magnetic run in fifty ended in another state."}}, "run_times": {"relaxation_and_ground_state": ["The learned potential PET-MAD, first guess at the structure, which DFT may not use (12 atoms): 15 s on 4 vCPUs (AMD EPYC).", "Our DFT code, r²SCAN+rVV10 single point, 2 runs (12 atoms): 8 s (18 k-points) and 18 s (30 k-points, spin-polarised) on 4 vCPUs (Intel Xeon).", "Our DFT code, r²SCAN+rVV10 relaxation, 2 runs (12 atoms): 9 s (30 k-points, 7 steps) and 9 s (120 k-points, 2 steps) on 16 vCPUs (AMD EPYC).", "Our DFT code, r²SCAN+rVV10 single point with band energies, 3 runs (12 atoms, 36 k-points): from 7 s (bands at 37 k-points) to 10 s (bands at 70 k-points) on 16 vCPUs (AMD EPYC), summing to 25 s.", "Our DFT code, r²SCAN+rVV10+SOC single point with band energies (12 atoms, 18 k-points, bands at 13 k-points): 9 s on 16 vCPUs (AMD EPYC).", "Together these used 17 vCPU-minutes."]}}